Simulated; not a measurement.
{"formula": "Pd5CdAl4", "space_group": "P4/mmm", "property": "relaxed structure and formation energy", "method": {"name": "r²SCAN", "program": "dft", "known_error": "On alloys and other crystals with few anions or none in our tests, it missed measured formation enthalpies by 0.05 eV per atom and volumes by 1.5% on average. Its competing phases and elements may have used any of our builds. Put on one zero, their energies agreed within 0.13 meV per atom in nine of ten, but about one magnetic run in fifty ended in another state."}, "notes": ["A learned potential took the relaxation's first steps, and DFT finished it. No distortion of lower symmetry was looked for, except any that an order of spins or orbitals brings, so the crystal may be unstable against one.", "The hull is built from a list of measured and predicted phases of these elements, in the same method. Most of those were relaxed by a learned potential and then loosely by DFT, which in a few left the potential's cell as it was.", "In our tests the cohesive energies of 22 transition metals missed by 0.4 eV per atom on average, and a compound carries its elements' errors in proportion.", "The states at the Fermi level are averaged over about 0.1 eV.", "A label such as Pd1 counts that element's sites, in the structure's order.", "The formation energy is relative to fcc Pd (ferromagnetic in r²SCAN, unlike the real metal; the moments lower that metal by about 10 meV per Pd atom), hcp Cd and fcc Al.", "Our list of phases has no other structure of this formula, so none was compared."], "values": {"formation_energy_eV_per_atom": -0.827, "energy_above_hull_meV_per_atom": 18, "cohesive_energy_eV_per_atom": 4.42, "band_gap_eV": 0.0, "states_at_fermi_level_per_eV_per_atom": 0.31, "unenhanced_sommerfeld_coefficient_mJ_per_K2_per_mol_of_atoms": 0.74, "density_g_per_cm3": 8.46, "volume_Å3_per_atom": 14.76, "magnetic_order": "none", "dimensions_of_bonding": 3, "is_polar": false, "nearest_neighbours_Å": {"Pd–Al": 2.58, "Pd–Cd": 2.9}, "neighbours": {"Pd1": "8 Al at 2.64 Å and 6 Pd (4 at 3.04 and 2 at 3.06 Å)", "Pd2": "8 Al (4 at 2.64 and 4 at 2.66 Å) and 6 Pd (1 at 2.99, 4 at 3.04 and 1 at 3.06 Å)", "Pd3": "4 Al at 2.58 Å, 4 Cd at 2.90 Å and 5 Pd (1 at 2.99 and 4 at 3.04 Å)", "Cd": "8 Pd at 2.90 Å and 4 Cd at 3.04 Å", "Al1": "8 Pd at 2.64 Å and 6 Al (4 at 3.04, 1 at 3.07 and 1 at 3.09 Å)", "Al2": "8 Pd (4 at 2.58 and 4 at 2.66 Å) and 5 Al (4 at 3.04 and 1 at 3.09 Å)"}, "shortest_distances_of_other_pairs_Å": {"Cd–Al": 3.36}, "lowest_mixture_of_other_formulas": [{"formula": "PdAl", "space_group": "P2_13", "share_of_atoms": 0.6, "formation_energy_eV_per_atom": -0.926, "structure_is_from": "the Materials Project"}, {"formula": "Pd2CdAl", "space_group": "P4/mmm", "share_of_atoms": 0.4, "formation_energy_eV_per_atom": -0.724, "structure_is_from": "Alexandria"}], "energy_above_that_mixture_meV_per_atom": 18}, "structure": {"cell": {"a": 3.04, "c": 15.976}, "sites": [["Pd", "1a", 0, 0, 0], ["Pd", "2g", 0, 0, 0.1915], ["Pd", "2g", 0, 0, 0.3784], ["Cd", "1d", 0.5, 0.5, 0.5], ["Al", "2h", 0.5, 0.5, 0.0961], ["Al", "2h", 0.5, 0.5, 0.2895]], "relaxed_in": "r²SCAN", "before_relaxation": {"source": "a calculated one from the Alexandria database", "space_group": "P4/mmm", "cell": {"a": 3.065, "c": 16.116}, "sites": [["Pd", "1a", 0, 0, 0], ["Pd", "2g", 0, 0, 0.1906], ["Pd", "2g", 0, 0, 0.3766], ["Cd", "1d", 0.5, 0.5, 0.5], ["Al", "2h", 0.5, 0.5, 0.0953], ["Al", "2h", 0.5, 0.5, 0.288]]}}, "notes_on_the_results": {"notes": ["The relaxed crystal is itself among the listed phases, one from Alexandria.", "No lower state came from starting with parallel spins."]}, "run_times": {"relaxation_and_ground_state": ["The learned potential PET-MAD, first guess at the structure, which DFT may not use (10 atoms): 10 s on 4 vCPUs (Intel Xeon).", "r²SCAN single point, 5 runs (10 atoms): from 5 s (64 k-points, spin-polarised) to 8 s (256 k-points, spin-polarised, light settings) on 4 vCPUs (AMD EPYC), summing to 33 s.", "r²SCAN relaxation, 2 runs (10 atoms): 5 s (288 k-points, 4 steps) and 8 s (576 k-points, 6 steps) on 16 vCPUs (AMD EPYC).", "r²SCAN single point with band energies (10 atoms, 324 k-points, bands at 162 k-points): 15 s on 16 vCPUs (Intel Xeon).", "Together these used 10 vCPU-minutes."]}}